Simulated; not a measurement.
{"formula": "PbWO4", "space_group": "I4_1/a", "property": "the elastic constants, and the bulk, shear and Young's moduli", "method": {"name": "small strains, starting from the crystal as relaxed in optB86b-vdW", "program": "VASP 6.6.1", "run_in": "optB86b-vdW", "as_run": ["VASP strained the relaxed crystal, in optB86b-vdW."], "in_general": "The cell is strained slightly along each independent direction, its atoms are relaxed, and the elastic constants are read from the stresses, in the ground state's own method and magnetic order. The moduli are Hill's means for a dense polycrystal at 0 K. They say how a perfect crystal gives at first, and nothing of when it yields or breaks. Our DFT code, VASP or ABINIT gives the forces and stresses, and our own scripts fit the constants to them. Outside our DFT code they also relax the atoms, and they correct VASP's stress for its cutoff."}, "notes": ["VASP strained the relaxed crystal, in optB86b-vdW."], "structure": {"origin_choice": 2, "cell": {"a": 5.483, "c": 12.06}, "sites": [["Pb", "4a", 0, 0.25, 0.125], ["W", "4b", 0, 0.25, 0.625], ["O", "16f", 0.1429, 0.0171, 0.7076]], "relaxed_in": "optB86b-vdW", "starting_structure": "a measured one from the Crystallography Open Database"}, "values": {"bulk_modulus_in_GPa": 73, "shear_modulus_in_GPa": 26, "Young's_modulus_in_GPa": 71}, "notes_on_the_results": {"notes": ["Elastic constants in GPa (atoms relaxed under strains of about 1%, x along a and y in the plane of a and b): C₁₁ = 113, C₁₂ = 69.7, C₁₃ = 52.3, C₃₃ = 94.7, C₄₄ = 25.5, C₆₆ = 41.4, C₁₆ = −12.9.", "A polycrystal, by Hill's mean: bulk modulus 73.4 GPa, shear modulus 26.4 GPa, Young's modulus 70.7 GPa, Poisson's ratio 0.34."]}, "run_times": {"this_calculation": ["The learned potential PET-OMat, finite-difference Hessian to precondition DFT's relaxation, 5 runs (12 atoms): 9 to 13 s each on 4 vCPUs (AMD EPYC), summing to 57 s.", "VASP, optB86b-vdW relaxation in a fixed cell for the elastic constants, 5 runs (12 atoms, 128 k-points): from 2.4 min (2 steps) to 11 min (6 steps) on 16 vCPUs (AMD EPYC), summing to 38 min.", "Together these used 10 vCPU-hours."]}}